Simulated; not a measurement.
{"formula": "Sr2NiCmO6", "space_group": "Fm-3m", "property": "electric field gradients and quadrupole couplings", "method": {"name": "r²SCAN+U (U = 2.4 eV on Ni)", "program": "dft", "known_error": "In our tests on 74 crystals, none a known magnet or with a U, 83 quadrupole couplings lay typically 10% from the measured ones, but small ones can be far off, and in four salts with nearly degenerate d orbitals Fe's Mössbauer splittings were mostly 1.6 to 3 times too large."}, "notes": ["The gradients are for atoms at rest. Vzz is the tensor's principal value of largest size. A coupling is the size of eQVzz/h, for the isotope's tabulated quadrupole moment Q (Stone, IAEA, INDC(NDS)-0833, 2021).", "Spin–orbit coupling is left out, which can move the gradients at and beside Cm. In our tests it moved some heavy elements' by next to nothing, and Bi's in Bi₂Se₃ by over half.", "The gradients are those of the magnetic state, whose order, uneven filling of the orbitals or slight distortion can give a site a gradient or an asymmetry that the structure's symmetry forbids. Where it makes a site's atoms differ, the largest is given. An NQR line leaves out the hyperfine field of that order, which would split it.", "The remaining notes are on the crystal's structure and ground state.", "Nearly all the compounds of Cm from which the hull is built are copies of like elements' compounds, so a missing competing phase is likelier than usual.", "The ground state's two gaps alone don't show whether spin–orbit coupling has inverted the bands.", "In our tests on oxides, the gap in r²SCAN with a U missed measured ones by 0.5 eV on average, and was about as often too wide as too narrow.", "r²SCAN+U can choose the wrong magnetic order, or give one to a crystal that really has none."], "caution": "The crystal's structure or ground state is in some doubt; see the notes after the results.", "structure": {"cell": {"a": 8.071}, "sites": [["Sr", "8c", 0.25, 0.25, 0.25], ["Ni", "4a", 0, 0, 0], ["Cm", "4b", 0.5, 0.5, 0.5], ["O", "24e", 0.2429, 0, 0]], "relaxed_in": "r²SCAN+U (U = 2.4 eV on Ni)", "starting_structure": "a guess, made by putting other elements into another crystal's structure, with its cell estimated from like compounds, by learned potentials and a fit to DFT's volumes"}, "values": {"sites": {"Sr": {"Vzz_1e21_V_per_m2": 0.0}, "Ni": {"Vzz_1e21_V_per_m2": 0.0}, "Cm": {"Vzz_1e21_V_per_m2": 0.0}, "O": {"Vzz_1e21_V_per_m2": 9.66, "asymmetry": 0.0, "Vzz_axis": "along ⟨100⟩ (along its bonds to Cm and Ni)", "isotope": "17O", "quadrupole_coupling_size_MHz": 5.98, "highest_NQR_line_MHz": 1.79}}}, "ground_state": {"method": "r²SCAN+U", "program": "dft", "energy_above_hull_meV_per_atom": 47, "magnetic_order": "ferromagnetic"}, "notes_on_the_results": {"notes": ["Among the atoms of O, Vzz lies along 3 different directions.", "By Löwdin's projections, O's p orbital along the axis of Vzz holds 1.45 electrons, and the two across it 1.71 each on average. These counts move charge from anions to cations, so they compare only between sites with like neighbours, and to about 0.03 electron. In our tests such counts followed large changes of a gradient, but not always those of about 10%.", "The remaining notes are on the crystal's structure and ground state.", "The electrons with a U may settle in several states, and this is the lowest that a search found in this cell."]}, "run_times": {"this_property": ["r²SCAN+U single point with electric field gradients (10 atoms, 7×7×7 k-mesh, spin-polarised): 11 s on 4 vCPUs (AMD EPYC).", "r²SCAN+U single point (10 atoms, 7×7×7 k-mesh, spin-polarised): 11 s on 4 vCPUs (AMD EPYC).", "Together these used 88 vCPU-seconds."]}}